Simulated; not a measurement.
{"formula": "BaRh2Sn", "space_group": "Pmmn", "property": "relaxed structure and formation energy", "method": {"name": "r²SCAN", "program": "dft", "known_error": "On alloys and other crystals with few anions or none in our tests, it missed measured formation enthalpies by 0.05 eV per atom and volumes by 1.5% on average. Its competing phases and elements may have used any of our builds. Put on one zero, their energies agreed within 0.13 meV per atom in nine of ten, but about one magnetic run in fifty ended in another state."}, "notes": ["In our tests the cohesive energies of 22 transition metals missed by 0.4 eV per atom on average, and a compound carries its elements' errors in proportion.", "The states at the Fermi level are averaged over about 0.1 eV.", "The formation energy is relative to bcc Ba, fcc Rh and grey Sn.", "r²SCAN puts grey tin, the reference for Sn, about 0.1 eV per atom too far below white tin, the metal (against the real difference in Mehl et al., arXiv:2010.07168). So a metal's formation energy can be about 0.1 eV too high for each Sn atom, as our fit to measured intermetallics also finds, with a wide scatter. That changes its energy above the hull only where elemental Sn is a competing phase."], "caution": "Some of these results are doubtful; see the notes after them.", "structure": {"origin_choice": 2, "cell": {"a": 4.491, "b": 7.055, "c": 6.232}, "sites": [["Ba", "2a", 0.25, 0.25, 0.1391], ["Rh", "4e", 0.25, 0.0522, 0.6214], ["Sn", "2b", 0.25, 0.75, 0.3621]], "relaxed_in": "r²SCAN", "before_relaxation": {"source": "a calculated one from the Alexandria database", "space_group": "Pmmn", "origin_choice": 2, "cell": {"a": 4.523, "b": 6.98, "c": 6.331}, "sites": [["Ba", "2a", 0.25, 0.25, 0.1407], ["Rh", "4e", 0.25, 0.0478, 0.6294], ["Sn", "2b", 0.25, 0.75, 0.3566]]}}, "values": {"formation_energy_eV_per_atom": -0.471, "energy_above_hull_meV_per_atom": 41, "cohesive_energy_eV_per_atom": 4.52, "band_gap_eV": 0.0, "states_at_fermi_level_per_eV_per_atom": 0.64, "unenhanced_sommerfeld_coefficient_mJ_per_K2_per_mol_of_atoms": 1.5, "density_g_per_cm3": 7.77, "volume_Å3_per_atom": 24.68, "magnetic_order": "none", "formation_energy_with_spin_orbit_eV_per_atom": -0.471, "band_gap_with_spin_orbit_eV": 0.0, "states_at_fermi_level_with_spin_orbit_per_eV_per_atom": 0.64, "dimensions_of_bonding": 3, "is_polar": false, "nearest_neighbours_Å": {"Rh–Sn": 2.65, "Ba–Rh": 3.31}, "neighbours": {"Ba": "8 Rh (2 at 3.31, 4 at 3.44 and 2 at 3.52 Å) and 6 Sn (2 at 3.79, 2 at 3.83 and 2 at 3.85 Å)", "Rh": "3 Sn (2 at 2.65 and 1 at 2.67 Å), 3 Rh (1 at 2.79 and 2 at 2.81 Å) and 4 Ba (1 at 3.31, 2 at 3.44 and 1 at 3.52 Å)", "Sn": "6 Rh (4 at 2.65 and 2 at 2.67 Å) and 6 Ba (2 at 3.79, 2 at 3.83 and 2 at 3.85 Å) [distorted icosahedron]"}, "lowest_mixture_of_other_formulas": [{"formula": "BaRh3Sn2", "space_group": "P6/mmm", "share_of_atoms": 0.5, "formation_energy_eV_per_atom": -0.59, "structure_is_from": "Alexandria"}, {"formula": "BaRh2", "space_group": "P4_332", "share_of_atoms": 0.25, "formation_energy_eV_per_atom": -0.195, "structure_is_from": "our own calculations"}, {"formula": "BaRhSn", "space_group": "P2_1/c", "share_of_atoms": 0.25, "formation_energy_eV_per_atom": -0.675, "structure_is_from": "OQMD"}], "energy_above_that_mixture_meV_per_atom": 41}, "notes_on_the_results": {"notes": ["DFT reaches this structure both by itself and after a learned potential has taken the relaxation's first steps. No distortion of lower symmetry was looked for, except any that an order of spins or orbitals brings, so the crystal may be unstable against one.", "The values with spin–orbit coupling rest on a further run, with no atom moved. All the others leave it out. The coupling's change in the states at the Fermi level is only rough, above all near a band's edge, since its tetrahedra aren't corrected for the bands' curvature.", "The hull is built from a list of measured and predicted phases of these elements, in the same method. Most of those were relaxed by a learned potential and then loosely by DFT, which in a few left the potential's cell as it was. Where a further search of such a phase's structure and magnetic order ended lower and lowers the hull, that result counts.", "Another structure of this formula, one from Alexandria in space group R-3m, lies 21 meV per atom below the crystal. That structure has a formation energy of −0.492 eV per atom and 25.2 Å³ per atom, and is listed with 4 atoms in its primitive cell. On its own mesh of k-points, that structure's gap is zero in r²SCAN.", "No lower state came from starting with parallel or opposed spins."]}, "run_times": {"relaxation_and_ground_state": ["The learned potential PET-MAD, first guess at the structure, which DFT may not use (8 atoms): 15 s on 4 vCPUs (AMD EPYC).", "r²SCAN single point, 11 runs (8 atoms): from 15 s (180 k-points, light settings) to 46 s (180 k-points, spin-polarised, light settings) on 4 vCPUs (Intel Xeon), summing to 5.8 min.", "r²SCAN single point, 2 runs (16 atoms, 96 k-points, spin-polarised, light settings): 15 to 27 s each on 16 vCPUs (Intel Xeon).", "r²SCAN relaxation (8 atoms, 200 k-points, 8 steps): 19 s on 16 vCPUs (Intel Xeon).", "r²SCAN relaxation (8 atoms, 72 k-points, 4 steps): 27 s on 4 vCPUs (Intel Xeon).", "r²SCAN single point with band energies (8 atoms, 240 k-points, bands at 212 k-points): 14 s on 16 vCPUs (Intel Xeon).", "r²SCAN single point with density of states (8 atoms, 108 k-points, 864-point k-mesh for the density of states): 15 s on 16 vCPUs (Intel Xeon).", "r²SCAN+SOC single point with density of states (8 atoms, 108 k-points, 864-point k-mesh for the density of states): 69 s on 16 vCPUs (Intel Xeon).", "Together these used 68 vCPU-minutes."]}}